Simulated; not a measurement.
{"formula": "U2O2Cl5", "space_group": "Cmmm", "property": "surface energy and work function", "of": {"face": "(1 1 0)", "termination": "Cl, with UO at 1.85 Å beneath it as cut"}, "method": {"name": "r²SCAN on a slab", "program": "dft", "known_error": "In our r²SCAN tests on four faces of Fe and Ni, work functions were 0.25 to 1.0 eV too low, and Fe's mean surface energy matched measurement; other magnets' are untested."}, "notes": ["The slab was started in the crystal's magnetic order, and no other was tried at the face.", "Its f electrons can settle in other orbitals than the crystal's, which isn't checked directly. In our tests that moved a metal's surface energy by about 0.1 J/m², and made an oxide's far too high.", "The surface stress is rough: in our test on one face of a metal, it went from 0.8 to 1.9 N/m with the mesh and the thickness.", "The moments are sizes, for each element's outermost atoms, however deep those lie. Each is within a sphere whose radius is about 0.4 of its atom's shortest bond, so a change in that bond at the face changes the value by that alone.", "The cut breaks 5.9 U–Cl (2.78 Å) bonds per nm², for the two new faces together.", "The slab's atoms weren't shaken in DFT, so any distortion that orders the orbitals at the face may have been missed. In our tests with a U on six faces whose ions have a choice of orbitals, shaking lowered two surface energies, by 12 and 23%.", "The slab is bare and stoichiometric. A learned potential (PET-OMat) chose its cut and starting positions, from which r²SCAN relaxed it. A reconstruction may have been missed, and no other thickness was tried.", "The values leave out spin–orbit coupling.", "The remaining notes are on the crystal's structure and ground state.", "A real form can lie above another if it is made at high pressure or temperature. DFT can also misrank two forms, as r²SCAN puts rutile above anatase, and hcp Co above bcc.", "A partly filled 5f shell has several states in r²SCAN, and a calculation can end in one that is up to 0.1 eV per atom above the lowest, with another gap and another ranking of the magnetic orders.", "The ground state's moments on uranium are the spins alone, without the orbital moments that spin–orbit coupling brings. The real moments on uranium, and their order, may be quite different, or they may vanish.", "r²SCAN can give a metal moments that are too large, or that the real one lacks, and can choose the wrong order."], "caution": "Some of these results are doubtful; see the notes after them.", "values": {"surface_energy_J_per_m2": 0.069, "work_function_eV": null, "tensile_surface_stress_averaged_over_directions_N_per_m": -0.7, "outer_atoms_move_out_from_slab_middle_A": {"Cl": 0.25}, "moment_within_spheres_of_topmost_atoms_μB": {"U": 1.02}, "their_moment_within_spheres_in_the_crystal_μB": {"U": 1.23}}, "structure": {"cell": {"a": 8.435, "b": 14.033, "c": 4.108}, "sites": [["U", "4i", 0, 0.1962, 0], ["O", "4j", 0, 0.1965, 0.5], ["Cl", "2a", 0, 0, 0], ["Cl", "8p", 0.189, 0.3585, 0]], "relaxed_in": "r²SCAN", "starting_structure": "a calculated one from the Materials Project", "slab": {"atoms": 18, "thickness_A": 14.5, "surface_cell": {"a": 4.11, "b": 8.19, "gamma": 90.0}}}, "ground_state": {"method": "r²SCAN", "program": "dft", "energy_above_hull_meV_per_atom": 11, "magnetic_order": "ferromagnetic", "kind_of_order_is_decided_in_this_method": false}, "notes_on_the_results": {"notes": ["Those differ slightly, which adds to the error of any difference between the runs, and can by itself fail a check.", "The crystal has next to no gap, but the slab has one of 0.22 eV, and its Fermi level is taken at the middle of that. So its levels are unreliable, and aren't given as values.", "Relaxing moves Cl atoms by up to 1.4 Å, so the values are of a face that has rearranged, and may no longer end as it was cut.", "The surface energy is so low that long-range dispersion forces, which r²SCAN lacks, may add much to it.", "The atoms of so soft a crystal can stay where the learned potential left them, with forces under the limit, so the outer atoms' moves are unsure.", "In r²SCAN+U (U = 1 eV on uranium) the crystal has a gap of 0.16 eV. Here it's relaxed and cut without the U, which our slabs keep only for closed shells, or for magnets with a clear gap. The slab's d or f electrons may still have settled in other orbitals than the crystal's, which isn't checked directly.", "The remaining notes are on the crystal's structure and ground state.", "The crystal lies 11 meV per atom above another structure of this formula, one from our own calculations in space group C2/m.", "The magnetic order is undecided, since the states that were compared may fill their orbitals differently.", "r²SCAN puts the filled 5f levels of uranium too high and the empty ones too low, which can close a gap, and then makes its magnetic order unreliable. Such salts are usually insulators, so the real crystal may well have a gap."]}, "run_times": {"this_property": ["The learned potential PET-OMat, first guess at the structure, which DFT may not use (9 atoms): 10 s on 4 vCPUs (AMD EPYC).", "The learned potential PET-OMat, screening and relaxations of candidate slabs, 3 runs (at most 96 atoms): from 52 s (1 face) to 4.5 min (12 faces) on 16 vCPUs (AMD EPYC), summing to 6.3 min.", "r²SCAN relaxation in a fixed cell, 2 runs (spin-polarised, cell with vacuum): 6.0 min (18 atoms, 45 k-points, 7 steps) and 6.1 min (27 atoms, 27 k-points, 6 steps) on 16 vCPUs (AMD EPYC).", "r²SCAN single point, 2 runs (spin-polarised, cell with vacuum): 5.4 min (27 atoms, 56 k-points) and 5.5 min (18 atoms, 98 k-points) on 16 vCPUs (AMD EPYC).", "r²SCAN single point, 4 runs (spin-polarised): from 22 s (9 atoms, 896 k-points) to 3.1 min (36 atoms, 56 k-points, cell with vacuum) on 16 vCPUs (AMD EPYC), summing to 7.0 min.", "r²SCAN single point with band energies (18 atoms, 98 k-points, bands at 26 k-points, spin-polarised, cell with vacuum): 5.2 min on 16 vCPUs (AMD EPYC).", "r²SCAN relaxation in a fixed cell (36 atoms, 27 k-points, spin-polarised, cell with vacuum, 6 steps): 1.9 min on 16 vCPUs (AMD EPYC).", "Together these used 12 vCPU-hours.", "These runs were for 3 cuts of its faces together."]}}